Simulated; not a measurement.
{"property": "core-level binding energies and their shifts (XPS)", "surface": "bare NiAl(110)", "species": "HfCl4 (hafnium tetrachloride), adsorbed whole. Its Hf is bonded to 1 Ni of the surface; 4 of its Cl are each bonded to 1 Al of the surface.", "structure_from": "r²SCAN+rVV10 in our DFT code relaxed it, after a search with a learned potential. It's the lowest structure found in which the adsorbate stays whole, and its reactions, which may lead lower, weren't searched for. In that functional it lies at -1.55 eV from the clean slab and the free adsorbate.", "series": ["Core levels after adsorption of compounds of Hf on bare NiAl(110), changing the ligands", "Core levels after adsorption of the compounds MCl4 on bare NiAl(110), changing the central atom M", "Core levels after adsorption of HfCl4 on bare silicides and aluminides, changing the compound"], "slab": "The slab was cut from the bulk crystal, with 4 atomic layers. The lowest 2 are held at the bulk's places. Here its cell has 32 Ni, 32 Al, Hf and 4 Cl in all, on 0.92 nm², which makes 1.08 of the added species per nm².", "definition": "A binding energy is the energy that takes one electron out of that atom's core shell, with the other electrons relaxed and the nuclei held, as in the main line of an X-ray photoelectron spectrum (XPS). It counts from the Fermi level. For a shift from a gas, the clean face's work function is added. A shift is this line less the other, so that a positive one is a higher binding energy. Its initial-state part is the change in the depth of the shell's Kohn–Sham level without a hole, and its final-state part is the rest, which is negative where the hole is better screened. Satellites, multiplets and vibrations are left out.", "method": "Plane-wave PAW DFT in VASP 6.6.1, in r²SCAN, RPBE and PBEsol, all on that one structure, with a cutoff of 450 eV, real-space projectors, Gaussian smearing of 0.15 eV, a Γ-centred 3×3 mesh, and the Coulomb kernel cut off across the vacuum. The PAW files are Ni, Al_GW, Hf_sv_GW and Cl_GW. Each energy is the difference of two self-consistent total energies, with and without the hole (ΔSCF). The hole is spherical and has no spin, and the rest of the core is frozen. The runs have no spin. The electron goes to the Fermi level. Our own classical correction, for a charge and its mirror image with the calculated dipole, takes out the repulsion of the hole's periodic images. Charges are Bader's, from critic2, and count the hole's own. They're only a rough guide to a shift, since a hole makes its atom's basin swell, and the border between two atoms of one element moves easily. So a species' gain of Bader electrons overstates what the hole draws from the slab, most of all where its atom is bonded to the surface. A bond here is a distance within about 0.4 Å of the sum of two covalent radii.", "scale": "The calculation gives only differences, so each functional is made to match one measured line of each element, which no shift depends on: Hf 4f7/2 at 14.2 eV from the Fermi level in hafnium (as given by the X-Ray Data Booklet); Cl 2p3/2 at 207.39 eV in HCl gas (as given by Beach, 1985); Ni 2p3/2 at 852.8 eV from the Fermi level in NiAl (as given by Hsu et al., 1988); Al 2p3/2 at 72.7 eV from the Fermi level in aluminium (as given by Preobrajenski et al., 2021).", "known_errors": "Our lab check was on faces of metals, clean and with atoms or small molecules. r²SCAN missed 19 measured shifts of the substrate's own top atoms by 0.07 eV on average, or 20% of their mean size (RPBE by 0.06 eV and PBEsol by 0.06 eV), and by 0.1 at most, and had the right sign in 15 of the 15 of 0.2 eV or more. It missed 34 binding energies by 0.20 eV on average, or 0.05% (RPBE by 0.26 eV and PBEsol by 0.27 eV), and by 0.7 at most. In a change of those from one species or surface to another it missed by 0.29 eV, or 23% of the changes' mean size. That met our own marks. It had no case like this one, with such a species on this sort of substrate, so these values' errors may be larger. A transition metal's own line in a compound is less sure: r²SCAN missed 6 measured shifts of Ti, Cr, Fe and Co between gases by 0.45 eV on average, or 18% (HSE06 by 0.30 eV). The scale of Hf and Al is set in a metallic crystal, and carries over to other materials less well. On such scales r²SCAN's binding energies of gases were off from measurements by -0.1 to +0.1 eV for Sn, -1.2 to -0.3 eV for Ti, -1.1 to -0.3 eV for Cr, +0.3 to +0.4 eV for Fe and +0.2 to +0.9 eV for Co (at most 0.3%), and no other element was tested. A distance between such a line and another element's has that error too, and shifts between like compounds should be surer. On the molecules by which we chose the PAW files, r²SCAN's shifts differed on average from those of all-electron PySCF, whose whole core relaxes, by 0.04 eV for Hf (2%; 3 molecules; 0.25 eV in the final-state part alone), 0.09 eV for Cl (3%; 7 molecules; 0.03 eV in the final-state part alone), 0.08 eV for Ni (8%; 3 molecules; 0.23 eV in the final-state part alone) and 0.15 eV for Al (6%; 6 molecules; 0.09 eV in the final-state part alone). In tests on Al, Cu or Ru, a line moved by 0.02 eV on average and 0.07 at most with the holes twice as far apart, at the same coverage (6 holes, in PBEsol); by 0.01 eV on average and 0.02 at most with a finer k-mesh (6 holes, in PBEsol); by 0.04 eV on average and 0.14 at most with a cutoff of 600 eV and exact projectors (6 holes, in r²SCAN). At the top of a tall species the holes' distance moved one by 0.11 eV. No thicker slab of a metal was tested. No shift of a surface species from a free molecule was checked against measurements, and such a one also has the error of the face's vacuum level. The lines are for this coverage, and include the field of the species in the other cells. In three PBEsol tests outside metals, a quarter of the coverage moved a line by 0.14 to 0.37 eV, or 14 to 27% of the species' change to the vacuum level. A line also depends on its structure: bonds 0.02 Å shorter moved one molecule's Hf 4f by 0.22 eV.", "substrate": {"about": "Its own lines are of a hole in a supercell of 128 atoms of the bulk crystal, at the slab's calculated lattice. The scales' crystals have lattices of their own, so even a pure metal's line can differ a little from the one that sets its scale.", "binding_energy_eV": {"Ni 2p3/2": {"r²SCAN": 852.87, "RPBE": 852.87, "PBEsol": 852.87}, "Al 2p3/2": {"r²SCAN": 72.42, "RPBE": 72.48, "PBEsol": 72.46}}, "clean_face's_work_function_eV": {"r²SCAN": 4.83, "RPBE": 4.62, "PBEsol": 4.81}, "work_function_with_the_species_in_r²SCAN_eV": 4.89}, "lines": [{"line": "Hf 4f7/2", "atom": "Hf1", "which_is": "Hf in HfCl4, bonded to 4 Cl, and to Ni of the surface", "atoms_like_it_with_itself": 1, "bond_lengths_ang": {"Cl": [2.45, 2.45, 2.45, 2.46], "surface Ni": [2.39]}, "height_over_the_clean_face's_outermost_heavy_atom_ang": 2.2, "binding_energy_eV": {"r²SCAN": 16.01, "RPBE": 15.85, "PBEsol": 15.77}, "shifts": [{"from": "free HfCl4's Hf bonded to 4 Cl", "eV": {"r²SCAN": -3.44, "RPBE": -3.45, "PBEsol": -3.31}, "initial-state_part_in_r²SCAN_eV": -0.48, "final-state_part_in_r²SCAN_eV": -2.96}], "in_r²SCAN": {"bader_charge_without_and_with_the_hole_e": [2.05, 1.71], "species'_gain_of_bader_electrons_with_the_hole": 1.13, "correction_for_the_hole's_images_already_included_eV": 0.0}}, {"line": "Cl 2p3/2", "atom": "Cl2", "which_is": "Cl in HfCl4, bonded to Hf, and to Al of the surface", "atoms_like_it_with_itself": 4, "bond_lengths_ang": {"Hf": [2.45], "surface Al": [2.6]}, "height_over_the_clean_face's_outermost_heavy_atom_ang": 2.7, "binding_energy_eV": {"r²SCAN": 198.78, "RPBE": 198.8, "PBEsol": 198.82}, "shifts": [{"from": "free HfCl4's Cl bonded to Hf", "eV": {"r²SCAN": -2.52, "RPBE": -2.62, "PBEsol": -2.51}, "initial-state_part_in_r²SCAN_eV": -0.12, "final-state_part_in_r²SCAN_eV": -2.4}], "in_r²SCAN": {"bader_charge_without_and_with_the_hole_e": [-0.71, -0.06], "species'_gain_of_bader_electrons_with_the_hole": 0.53, "correction_for_the_hole's_images_already_included_eV": -0.03}}, {"line": "Ni 2p3/2", "atom": "Ni3", "which_is": "surface Ni bonded to 6 Al and 4 Ni, and to Hf of the species", "atoms_like_it_with_itself": 1, "bond_lengths_ang": {"Al": [2.41, 2.41, 2.51, 2.51, 2.51, 2.52], "Ni": [2.76, 2.76, 2.88, 2.88], "species Hf": [2.39]}, "height_over_the_clean_face's_outermost_heavy_atom_ang": -0.2, "binding_energy_eV": {"r²SCAN": 853.53, "RPBE": 853.46, "PBEsol": 853.44}, "shifts": [{"from": "the substrate's own line", "eV": {"r²SCAN": 0.66, "RPBE": 0.59, "PBEsol": 0.57}, "initial-state_part_in_r²SCAN_eV": 0.66, "final-state_part_in_r²SCAN_eV": 0.0}], "in_r²SCAN": {"bader_charge_without_and_with_the_hole_e": [-2.2, -1.52], "correction_for_the_hole's_images_already_included_eV": 0.0}}, {"line": "Al 2p3/2", "atom": "Al4", "which_is": "surface Al bonded to 6 Ni and 3 Al, and to Cl of the species", "atoms_like_it_with_itself": 4, "bond_lengths_ang": {"Ni": [2.48, 2.49, 2.51, 2.52, 2.62, 2.63], "Al": [2.87, 2.88, 3.0], "species Cl": [2.6]}, "height_over_the_clean_face's_outermost_heavy_atom_ang": 0.1, "binding_energy_eV": {"r²SCAN": 72.76, "RPBE": 72.8, "PBEsol": 72.8}, "shifts": [{"from": "the substrate's own line", "eV": {"r²SCAN": 0.34, "RPBE": 0.33, "PBEsol": 0.34}, "initial-state_part_in_r²SCAN_eV": 0.51, "final-state_part_in_r²SCAN_eV": -0.17}], "in_r²SCAN": {"bader_charge_without_and_with_the_hole_e": [1.67, 0.13], "correction_for_the_hole's_images_already_included_eV": 0.0}}], "agreement_of_the_functionals": {"shifts_whose_sign_they_agree_on": 4, "shifts_whose_sign_they_disagree_on": 0, "their_mean_span": "0.09 eV, or 5% of the shifts' mean size"}, "clean_face's_top_atoms'_binding_energies_in_r²SCAN_eV": ["Al bonded to 6 Ni and 4 Al, 0.0 Å deep: 72.25", "Ni bonded to 6 Al and 4 Ni, 0.2 Å deep: 852.50", "Al bonded to 8 Ni and 6 Al, 2.1 Å deep: 72.27", "Ni bonded to 8 Al and 6 Ni, 2.1 Å deep: 852.83"], "structure": {"about": "In Å, with z along the outward normal. The atoms with lines are numbered, and the rest of the species and the slab's nearest atoms follow.", "cell_ang": [[11.43, 0.0, 0.0], [-5.715, 8.082, 0.0], [0.0, 0.0, 19.0]], "atoms": ["Hf1 0.00 0.00 0.00", "Cl2 1.65 1.74 0.49", "Ni3 0.00 0.00 -2.39", "Al4 1.44 2.04 -2.09", "Cl 1.68 -1.72 0.46", "Cl -1.68 1.73 0.46", "Cl -1.66 -1.74 0.49", "Al -1.44 0.00 -4.33", "Al 1.44 0.00 -4.33", "Ni 2.86 4.04 -2.43", "Ni 0.00 4.03 -2.43", "Al 1.44 -2.04 -2.09", "Al -1.44 -2.04 -2.09", "Ni 2.87 0.00 -2.44", "Al -1.44 2.04 -2.09", "Ni 2.84 2.02 -4.31", "Ni 0.00 2.00 -4.29", "Ni 0.00 -2.01 -4.29", "Al 4.31 2.03 -2.22", "Ni -2.88 0.00 -2.44", "Al 1.42 4.04 -4.32"]}, "run_times": ["the ground state of a slab in VASP, in PBEsol and then RPBE and then r²SCAN (69 atoms): 1,293 s on 16 vCPUs (AMD EPYC).", "a core hole of a slab in VASP, in PBEsol and then RPBE and then r²SCAN, 4 runs (69 atoms): 1,146 to 2,058 s each on 16 vCPUs (AMD EPYC, Intel Xeon)."]}